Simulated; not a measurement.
{"formula": "Sr3PdIrO6", "space_group": "C2/c", "property": "Mössbauer parameters", "of": {"nucleus": "193Ir"}, "method": {"name": "r²SCAN", "program": "dft", "known_error": "These runs use the DFT code's usual PAW data, as the ground state did."}, "notes": ["The hyperfine field rests on the calculated magnetic order, leaves out its orbital and dipolar parts, which can be as large, and isn't given as a value. It has hardly been tested at this nucleus, and may be several times off.", "Spin–orbit coupling is left out, which can move the gradients at and beside Ir. In our tests it moved some heavy elements' by next to nothing, and Bi's in Bi₂Se₃ by over half.", "The gradients are those of the magnetic state, whose order, uneven filling of the orbitals or slight distortion can give a site a gradient or an asymmetry that the structure's symmetry forbids.", "The gradient at Ir depends on how its open d shell is filled, which spin–orbit coupling, left out here, can change. In our tests on four salts of Fe with nearly degenerate d orbitals, the splittings were mostly 1.6 to 3 times too large.", "The remaining notes are on the crystal's structure and ground state.", "The magnetic orders were compared without spin–orbit coupling, which is strong on Ir, and can change which is lowest.", "r²SCAN can choose the wrong magnetic order, or give one to a crystal that really has none."], "caution": "The crystal's structure or ground state is in some doubt; see the notes after the results.", "values": {"sites": {"Ir": {"isomer_shift_mm_per_s": -0.84, "quadrupole_splitting_mm_per_s": -4.28, "Vzz_1e21_V_per_m2": -25.3, "asymmetry": 0.78, "Vzz_axis": "at 88° to its shortest bond (to O)", "contact_hyperfine_field_T": null}}}, "structure": {"cell": {"a": 9.442, "b": 9.793, "c": 6.757, "beta": 90.35}, "sites": [["Sr", "4e", 0, 0.5978, 0.25], ["Sr", "8f", 0.1843, 0.0763, 0.6249], ["Pd", "4e", 0, 0.1804, 0.25], ["Ir", "4c", 0.25, 0.25, 0], ["O", "8f", 0.0564, 0.1652, 0.9584], ["O", "8f", 0.153, 0.4269, 0.0658], ["O", "8f", 0.2163, 0.1801, 0.2812]], "relaxed_in": "r²SCAN", "starting_structure": "a guess, made by putting other elements into another crystal's structure, and relaxing or resizing it with learned potentials"}, "ground_state": {"method": "r²SCAN", "program": "dft", "energy_above_hull_meV_per_atom": 7, "magnetic_order": "antiferromagnetic"}, "notes_on_the_results": {"notes": ["The parameters are for atoms at rest. Velocities are for the γ ray of 73 keV. The splitting has the sign of eQVzz, for the ground level's tabulated quadrupole moment Q of +751 mb (Stone, IAEA, INDC(NDS)-0833, 2021).", "At Ir the calculation gives a contact hyperfine field of size 36.4 T.", "By Löwdin's projections in the DFT code, Ir's d orbitals hold 7.06 electrons, and dxy + dx²−y² − (dxz + dyz)/2 − dz² is −0.56, with z along the axis of Vzz. These counts move charge from anions to cations, so they compare only between sites with like neighbours, and to about 0.03 electron. A positive imbalance makes Vzz more positive, but uneven p orbitals, which aren't counted, often outweigh it.", "The isomer shift is against Ir metal, from the density at the nucleus by a straight line that is fitted to the measured shifts of 7 sites. So few sites make the known error itself unsure, and five of them are complex ions, which we calculated in salts of our own choice.", "The remaining notes are on the crystal's structure and ground state.", "Without a U, the gap in r²SCAN of a compound with moments on an open d shell can be several times too narrow.", "We don't give the band gap with spin–orbit coupling, which is in doubt."]}, "run_times": {"this_property": ["r²SCAN single point with electric field gradients (22 atoms, 128 k-points, spin-polarised): 3.1 min on 4 vCPUs (Intel Xeon).", "r²SCAN single point (22 atoms, 128 k-points, spin-polarised): 79 s on 16 vCPUs (AMD EPYC).", "Together these used 34 vCPU-minutes."]}}